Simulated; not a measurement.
{"formula": "LaMgAuGa", "space_group": "F-43m", "property": "plasma frequency and Fermi velocity", "method": {"name": "r²SCAN", "program": "The DFT code and BoltzTraP2 26.3.1", "known_error": "In our tests on 28 metals, its plasma frequencies missed the measured ones by 13% in the median and were mostly too high, most of all in the magnets Fe and FeSn, at 1.7 and 2.6 times the measured."}, "notes": ["BoltzTraP2 interpolated the bands from 195 irreducible k-points. The sums over the Fermi surface are at 300 K, without spin–orbit coupling. The plasma frequency is Drude's, unscreened. All electrons are taken to have one mean free path λ, which isn't calculated. Correlations that make electrons heavier are left out."], "values": {"plasma_frequency_eV": 5.41, "rms_fermi_velocity_1e5_m_per_s": 8.36, "resistivity_times_mean_free_path_1e-16_ohm_m2": 14.3}, "structure": {"cell": {"a": 7.142}, "sites": [["La", "4a", 0, 0, 0], ["Mg", "4b", 0.5, 0.5, 0.5], ["Au", "4c", 0.25, 0.25, 0.25], ["Ga", "4d", 0.75, 0.75, 0.75]], "relaxed_in": "r²SCAN", "starting_structure": "a calculated one from the Alexandria database"}, "ground_state": {"method": "r²SCAN", "program": "dft", "energy_above_hull_meV_per_atom": 118, "magnetic_order": "none"}, "notes_on_the_results": {"notes": ["On their own k-mesh, these sums have 0.37 states per eV and atom at the Fermi level."]}, "run_times": {"this_property": ["r²SCAN single point with band energies, 5 runs (4 atoms, 8×8×8 k-mesh): from 9 s (bands at 84 k-points) to 18 s (bands at 320 k-points) on 4 vCPUs, summing to 61 s.", "BoltzTraP2, band interpolation and Boltzmann transport, 3 runs (4 atoms): from 6 s (2 bands, 195 irreducible k-points) to 8 s (3 bands, 84 irreducible k-points) on 4 vCPUs (AMD EPYC), summing to 21 s.", "Together these used 5.5 vCPU-minutes."]}}